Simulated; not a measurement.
{"formula": "Ba2Ca2Sb2O", "space_group": "I4/mmm", "property": "effective masses", "method": {"name": "r²SCAN+rVV10 without spin–orbit coupling or phonons, as the bare bands' conductivity masses, averaged over each edge's carriers at 300 K", "program": "The DFT code and BoltzTraP2 26.3.1", "known_error": "In our tests against HSE06 with spin–orbit coupling, r²SCAN's mean masses were 8% off for the electrons of 12 semiconductors and 13% off for the holes of nine, which were mostly too light."}, "notes": ["A carrier's mass is the harmonic mean over directions.", "The distance to the next band is the least at one k-point, among the states within 0.1 eV of the edge.", "Spin–orbit coupling on its heavy atoms can change the masses markedly.", "Coordinates of k are in the reciprocal axes of the conventional cell.", "The remaining notes are on the crystal's structure and ground state.", "Without spin–orbit coupling, a narrow gap in r²SCAN+rVV10 of a compound of Sb, Te, Hg or Tl can be too wide as well as too narrow.", "With spin–orbit coupling a gap in r²SCAN+rVV10 is usually too narrow, so it needn't be nearer the real one than the gap without."], "values": {"electron_mass_mₑ": 0.21, "electron_masses_by_direction_mₑ": {"in the ab plane": 0.15, "along c": 1.1}, "electron_density_of_states_mass_mₑ": 0.27, "effective_density_of_conduction_states_at_300_K_per_cm3": 3.6e+18, "conduction_bottom_at": "zone-boundary point k = (0, 0, 1)", "distance_to_the_next_conduction_band_eV": 0.91, "hole_mass_mₑ": 0.27, "hole_masses_by_direction_mₑ": {"in the ab plane": 0.19, "along c": 2.6}, "hole_density_of_states_mass_mₑ": 0.77, "effective_density_of_valence_states_at_300_K_per_cm3": 1.7e+19, "valence_top_at": "zone-boundary point k = (0, 0, 1)", "distance_to_the_next_valence_band_eV": 0.0}, "structure": {"cell": {"a": 4.881, "c": 17.634}, "sites": [["Ba", "4e", 0, 0, 0.1651], ["Ca", "4c", 0, 0.5, 0], ["Sb", "4e", 0, 0, 0.3732], ["O", "2a", 0, 0, 0]], "relaxed_in": "r²SCAN+rVV10", "starting_structure": "a calculated one, made by putting other elements into a structure from the Materials Project or the Crystallography Open Database and relaxing it with the learned potential PET-OMat"}, "ground_state": {"method": "r²SCAN+rVV10", "program": "dft", "energy_above_hull_meV_per_atom": 0, "magnetic_order": "none"}, "notes_on_the_results": {"notes": ["Two bands meet at the valence top."]}, "run_times": {"this_property": ["r²SCAN+rVV10 single point with band energies, 4 runs (7 atoms, 100 k-points): from 7 s (bands at 1 k-point) to 18 s (bands at 55 k-points) on 4 vCPUs (AMD EPYC), summing to 48 s.", "r²SCAN+rVV10 single point with band energies, 3 runs (7 atoms, 100 k-points): from 10 s (bands at 320 k-points) to 13 s (bands at 226 k-points) on 16 vCPUs (AMD EPYC), summing to 34 s.", "BoltzTraP2, band interpolation and Boltzmann transport (7 atoms, 4 bands, 378 irreducible k-points): 8 s on 4 vCPUs (AMD EPYC).", "Together these used 13 vCPU-minutes."]}}